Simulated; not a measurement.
{"formula": "PdSO4", "space_group": "C2/c", "property": "Seebeck coefficient against doping and temperature", "of": {"carriers": "holes"}, "method": {"name": "Boltzmann equation at a constant relaxation time, on r²SCAN's bands with spin–orbit coupling", "program": "The DFT code and BoltzTraP2 26.3.1"}, "notes": ["BoltzTraP2 interpolated the bands from 136 k-points that symmetry leaves distinct, and misses further points near the edges by about 1 meV.", "Each mass is that of one parabolic band with as many holes and the same conductivity or Seebeck coefficient. Those are of the holes alone, and count the undoped crystal's own among them.", "The values without an axis are for grains of all orientations side by side. In so low a symmetry the axes are the conductivity's principal ones, which are found anew at each doping and temperature.", "While one sign of carrier conducts, the coefficient depends on how the relaxation time changes with energy, and not on its length. The second set of values has scattering in proportion to the density of states, which in doped crystals missed measurements by more, nearly always falling short, and sometimes had the wrong sign.", "Doping only moves the Fermi level in the static crystal's bands, which is crude at 10²¹ per cm³. Phonon drag and polarons are left out, and whether the crystal can be so doped or so heated isn't calculated.", "The remaining notes are on the crystal's structure and ground state.", "In our tests on compounds of Rh, Ir, Pd, Pt or Au with oxygen or a halogen, the gap in r²SCAN was typically 30 to 50% narrower than HSE06's, which may itself be too wide."], "caution": "Some of these results are doubtful; see the notes after them.", "structure": {"cell": {"a": 7.471, "b": 6.02, "c": 7.691, "beta": 99.67}, "sites": [["Pd", "4c", 0.25, 0.25, 0], ["S", "4e", 0, 0.0779, 0.25], ["O", "8f", 0.0135, 0.2173, 0.0932], ["O", "8f", 0.1682, 0.0577, 0.7856]], "relaxed_in": "r²SCAN", "starting_structure": "a calculated one from the Materials Project"}, "values": {"net_doping_per_cm3": [1e+18, 1e+19, 1e+20, 1e+21], "seebeck_coefficient_microvolt_per_K": {"300 K": [770, 572, 375, 184], "600 K": [818, 620, 421, 221], "900 K": [733, 641, 443, 243]}, "seebeck_coefficient_with_scattering_by_density_of_states_microvolt_per_K": {"300 K": [701, 503, 310, 149], "600 K": [791, 592, 395, 200], "900 K": [577, 625, 430, 232]}, "seebeck_coefficient_by_axis_microvolt_per_K": {"best conducting": {"300 K": [772, 573, 376, 184], "600 K": [814, 616, 417, 216], "900 K": [752, 634, 436, 235]}, "second": {"300 K": [786, 588, 390, 194], "600 K": [825, 626, 428, 226], "900 K": [728, 645, 448, 248]}, "third": {"300 K": [712, 513, 317, 137], "600 K": [825, 627, 430, 242], "900 K": [618, 676, 481, 287]}}, "conductivity_over_relaxation_time_1e18_per_ohm_m_s": {"300 K": [0.0048, 0.048, 0.47, 4.5], "600 K": [0.0036, 0.036, 0.35, 3.4], "900 K": [0.0029, 0.027, 0.27, 2.5]}, "conductivity_over_relaxation_time_by_axis_1e18_per_ohm_m_s": {"best conducting": {"300 K": [0.0089, 0.089, 0.89, 8.4], "600 K": [0.0066, 0.066, 0.66, 6.2], "900 K": [0.0052, 0.048, 0.48, 4.6]}, "second": {"300 K": [0.0041, 0.041, 0.41, 4.1], "600 K": [0.0033, 0.033, 0.33, 3.2], "900 K": [0.0028, 0.026, 0.26, 2.5]}, "third": {"300 K": [0.0013, 0.013, 0.12, 0.88], "600 K": [0.00075, 0.0075, 0.075, 0.68], "900 K": [0.00076, 0.0064, 0.063, 0.61]}}, "undoped_seebeck_coefficient_microvolt_per_K": {"900 K": -262}, "undoped_seebeck_coefficient_with_scattering_by_density_of_states_microvolt_per_K": {"900 K": -573}, "undoped_seebeck_coefficient_by_axis_microvolt_per_K": {"best conducting": {"900 K": -136}, "second": {"900 K": -297}, "third": {"900 K": -583}}, "undoped_conductivity_over_relaxation_time_1e18_per_ohm_m_s": {"900 K": 0.0014}, "undoped_conductivity_over_relaxation_time_by_axis_1e18_per_ohm_m_s": {"best conducting": {"900 K": 0.0021}, "second": {"900 K": 0.0014}, "third": {"900 K": 0.00068}}, "undoped_carriers_of_each_sign_per_cm3": {"900 K": 1.8e+17}, "fermi_level_below_the_valence_band_top_eV": {"300 K": [-0.16, -0.1, -0.04, 0.03], "600 K": [-0.39, -0.27, -0.15, -0.02], "900 K": [-0.63, -0.45, -0.27, -0.09]}, "conductivity_mass_in_electron_masses": {"300 K": [5.9, 5.9, 6.0, 6.3], "600 K": [7.9, 7.9, 7.9, 8.4], "900 K": [10, 10, 11, 11]}, "seebeck_mass_in_electron_masses": {"300 K": [8.5, 8.5, 8.6, 8.3], "600 K": [6.2, 6.2, 6.1, 5.7], "900 K": [4.9, 4.9, 4.9, 4.6]}, "highest_power_factor_over_relaxation_time_1e10_W_per_m_K2_s": {"300 K": 15, "600 K": 16, "900 K": 15}, "doping_at_that_power_factor_per_cm3": {"300 K": 1e+21, "600 K": 1e+21, "900 K": 1e+21}, "seebeck_coefficient_at_that_power_factor_microvolt_per_K": {"300 K": 184, "600 K": 221, "900 K": 243}, "gap_of_these_bands_eV": 1.45}, "ground_state": {"method": "r²SCAN", "program": "dft", "energy_above_hull_meV_per_atom": 9, "magnetic_order": "none"}, "notes_on_the_results": {"notes": ["The undoped crystal's own electrons and holes change the coefficient by 10 μV/K or more up to 10¹⁸ per cm³ at 900 K, and the second set's often at heavier doping and lower temperature too. Those values hang on the gap, and on giving electrons and holes the same relaxation time. r²SCAN usually makes a gap too narrow. HSE06 gives these bands a gap of 3.15 eV.", "The holes are so heavy that they may hop rather than move in bands, which the calculation assumes.", "The bands have a gap of 1.45 eV, against a gap of 1.47 eV without spin–orbit coupling.", "Within 0.3 eV of their top, the valence bands have maxima at the zone-boundary point k = (1, 0, 0) (one valley), at Γ (one valley, 0.01 eV lower), at Γ (one valley, 0.18 eV lower) and at the zone-boundary point k = (0.5, 0.5, 0) (2 valleys, 0.18 eV lower). Here k is in the reciprocal axes of the conventional cell. Valleys with a barrier of under 15 meV between them count as one.", "The undoped values hang on the gap, and the coefficient above all on the assumption that electrons and holes have the same relaxation time. At 300 and 600 K the gap is too wide for the sums to give them.", "The highest power factor is sought among the dopings of 10¹⁷ to 10²¹ per cm³ that give the coefficient the carriers' own sign, and leave the Fermi level within 0.5 eV of the gap. At 300, 600 and 900 K it is still rising at one of those limits.", "The remaining notes are on the crystal's structure and ground state.", "The crystal lies 9 meV per atom above another structure of this formula, one from OQMD in space group P4_2/m."], "on_the_method": {"known_error": "In our only tests with gaps over 1 eV in r²SCAN, on three oxides and TiCoSb, whose gaps reach 2.2 eV, it fell short of all 14 measured coefficients, typically by a third."}}, "run_times": {"this_property": ["r²SCAN+SOC single point with band energies, 2 runs (12 atoms, 63 k-points): 15 s (bands at 73 k-points) and 19 s (bands at 91 k-points) on 16 vCPUs (AMD EPYC).", "BoltzTraP2, band interpolation and Boltzmann transport (12 atoms, 10 bands, 136 irreducible k-points): 6 s on 4 vCPUs (AMD EPYC).", "BoltzTraP2, band interpolation and search for valleys (12 atoms, 10 bands, 136 irreducible k-points): 3 s on 4 vCPUs (AMD EPYC).", "Together these used 9.7 vCPU-minutes."]}}